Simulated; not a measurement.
{"formula": "NbON", "space_group": "P2_1/c", "property": "point defect", "of": {"defect": "Tb on Nb's site"}, "method": {"name": "r²SCAN supercell at one k-point, searched from several starting structures in PBEsol, relaxed in VASP, given its energies by single points in our DFT code, corrected for its size, and set against HSE06's band edges, with the 4f electrons of Tb held in the core, as many as Tb³⁺ has", "program": "VASP 6.6.1 for the supercells' structures, with our DFT code for their energies, our DFT code for the band edges and the permittivity, and pydefect 0.10.1 for the correction", "known_error": "This sort of defect wasn't checked systematically, but donors' levels deeper than 0.1 eV were 0.4 eV from measured ones on average, and anion vacancies' 0.6 eV; any level at which the 4f shell of Tb gains or loses an electron is missing, and so is any charge that needs one; formation energies were 0.5 eV off for Schottky and Frenkel pairs, nearly all in halides, and a like calculation of neutral oxygen vacancies was 0.8 eV off. All those tests but the oxygen vacancies' had VASP's energies for the supercells, and not our DFT code's. The cells weren't relaxed again in our DFT code, which would usually change the energies only slightly."}, "notes": ["Charges from 0 to −2 were calculated, in a supercell of 96 atoms whose images lie 10.4 Å apart. There, at one mean-value k-point, away from Γ, VASP relaxed eight defect structures with PBEsol, and then, with r²SCAN, the best at each charge that the defect held. A relaxation stops, often at its first step in the second functional, once it is predicted to gain under 4 meV more in the first or 8 meV in the second, and that gain is counted. One that runs out of steps may have up to 50 meV left. The size correction (after Kumagai and Oba) uses a static permittivity of 22 to 40 by axis.", "This Tb has no valence electron left to give once the defect's charge is −2, so at 0 the further holes are on the host's atoms. Only the nearest neighbours are listed, so longer bonds may be left out. In such a compound of Nb, HSE06's gap may be too wide as well as too narrow, and the levels' depths err with it. The edges' error also passes into the formation energies of charged states, and of those with a shallow or localised carrier.", "The remaining notes are on the crystal's structure and ground state.", "The gap in r²SCAN is typically 20 to 30% too narrow, by our tests."], "caution": "Some of these results are doubtful; see the notes after them.", "values": {"host_band_gap_eV": 2.76, "stable_charges": null, "transition_levels": [{"charges": "-1/-2", "above_valence_band_eV": null, "below_conduction_band_eV": null}], "formation_energy_with_fermi_level_at_valence_band_top_eV": {"-1": null, "-2": 7.91}, "formation_energy_with_fermi_level_in_mid_gap_eV": 5.15, "growth_for_these_energies": {"chemical_potentials_from_elements_at_0_K_eV": {"Tb": -5.79, "Nb": -1.87}, "in_equilibrium_with": ["solid Nb₅N₆ from the Materials Project", "solid Nb₁₂O₂₉ from the Materials Project", "solid TbNbO₄ from the Materials Project"]}}, "structure": {"cell": {"a": 4.982, "b": 5.04, "c": 5.197, "beta": 99.72}, "sites": [["Nb", "4e", 0.2074, 0.0483, 0.2804], ["O", "4e", 0.4394, 0.1782, 0.6503], ["N", "4e", 0.0547, 0.7451, 0.5253]], "relaxed_in": "r²SCAN", "starting_structure": "a measured one from the Crystallography Open Database"}, "ground_state": {"method": "r²SCAN", "program": "our DFT code", "energy_above_hull_meV_per_atom": 0, "magnetic_order": "none"}, "notes_on_the_results": {"notes": ["Aligned by the mean electrostatic potential, HSE06's valence-band top lies 0.52 eV below r²SCAN's, and its conduction-band bottom 0.29 eV above r²SCAN's, whose gap is 1.95 eV with the supercell's settings. Unless it is said below, a deep level stays put while those edges move, so its depth changes by that edge's shift.", "The formation energies and levels are from single points in our DFT code with r²SCAN, at the same k-point, on the structures that VASP relaxed: the perfect cell's and the defect's at charges of 0, −1 and −2. The elements' energies are our DFT code's too, as the chemical potentials are. The structures, the spins, the orbitals that decide which states count and the trapped hole's binding are VASP's. So are r²SCAN's own gap and band edges above. Our DFT code holds the 4f electrons of Tb in the core too, with an f projector that was set by agreement with VASP.", "The level (−1/−2) isn't settled: at a charge of −1, the search for a trapped hole found only one that has at most a quarter of its orbital on any one atom, and whose depth this method can't give. At a charge of 0 the hole has a wide orbital made of the band's own states, so that hole's energy is counted from the valence-band top, and moves with it from r²SCAN to HSE06.", "At a charge of −2, it has 3 O at 2.15 to 2.27 Å and 4 N at 2.23 to 2.32 Å, where Nb had 3 O at 1.99 to 2.17 Å and 4 N at 2.04 to 2.20 Å. At a charge of 0, it has 3 O at 2.15 to 2.26 Å and 4 N at 2.23 to 2.36 Å, where Nb had 3 O at 1.99 to 2.17 Å and 4 N at 2.04 to 2.20 Å.", "By these energies the crystal can't form from N₂ and O₂ at 1000 K and 1 bar (−1.03 eV for N and −1.10 eV for O), so the growth that needs the least of those gases is taken, whether or not it is the best. The competing phases have Tb only as trivalent, so a real phase with another valence could raise the defect's least cost.", "The 4f electrons of Tb are held in the core, so any band edge, level or trapping that they would bring is left out. No run was made at a positive charge, since the search stops where PBEsol shows no level of the defect's own for more holes, so such a state isn't ruled out.", "These further numbers aren't settled. A state at a charge of −1 isn't counted, since a carrier might trap itself more deeply. If it is counted, then by r²SCAN's own states, at 0, −1 and −2, (−1/−2) lies 0.82 eV above the valence-band top. At a charge of −1 the search for a trapped hole found one that is bound by 0.53 eV, but only 15% of it lies on its leading atom. The distortion that traps the hole costs 0.29 eV, so that its light would peak at 1.94 eV.", "Whether a charge more positive than −1 is stable isn't known, since that turns on an energy that this method can't give.", "These numbers aren't settled, and are only for information. The charges that came out stable are 0 and −2. With the Fermi level at the valence-band top, the formation energy came out at 7.62 eV at a charge of 0 and 7.83 eV or less at −1. A bound isn't a run's energy, but that of the next charge with a weakly bound carrier added. Counted from the valence-band top, the runs put the level (0/−2) at 0.15 eV."]}, "run_times": {"this_property": ["Our DFT code, r²SCAN single point, 2 runs: 10 s (12 atoms, 80 k-points) and 66 s (96 atoms, 1 k-point) on 4 vCPUs (Intel Xeon).", "Our DFT code, r²SCAN single point, 3 runs (96 atoms, 1 k-point): from 13 s to 23 s (spin-polarised, charged cell) on 16 vCPUs (Intel Xeon), summing to 50 s.", "Our DFT code, HSE06 single point with band energies (12 atoms, 80 k-points, bands at 5 k-points): 65 s on 16 vCPUs (AMD EPYC).", "Our DFT code, r²SCAN single point with band energies (12 atoms, 160 k-points, bands at 4 k-points): 11 s on 4 vCPUs (AMD EPYC).", "Our DFT code, r²SCAN DFPT Γ-point phonons, permittivity and Born charges with their ground state (12 atoms, 120 k-points, further k-points of its own for the field's response): 26 s on 16 vCPUs (AMD EPYC).", "pydefect, finite-size charge corrections, 16 runs: 2 to 6 s each on 4 vCPUs, summing to 53 s.", "Its runs, timed or not, include those on the perfect crystal, and any on an element, but not those behind its hull of competing phases."]}}